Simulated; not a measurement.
{"step": "PtCl2(CO)2* → PtCl2(CO)* + CO*", "covered_by": "Cl*, 9 in the cell, or 5.7 a nm²", "face": "PtSi(011)", "about": "Part of a network of reactions for the thermal atomic layer deposition of PtSi on itself. The slab was cut from the crystal at rev-vdW-DF2's lattice (a = 5.657, b = 3.626, c = 5.967 Å), and is 8.2 Å thick, with its lowest 50% of atoms held and Si outermost. In rev-vdW-DF2 it had the lowest surface energy of 37 endings of 9 low-index faces that aren't polar, each in its smallest cell, at chemical potentials midway between those of the film's equilibria with its two neighbouring solids. In rev-vdW-DF2's tests of this slab with Cl, CO and an adatom, a finer k-mesh than the energies' moved an energy of adsorption by up to 0.02 eV (1.4%), and more held layers by 0.11 eV (9.7%), where the percentages are of those energies' mean size.", "method": "Plane-wave PAW DFT in our DFT code. rev-vdW-DF2 made the structures and vibrations, from starts that learned potentials proposed, and r²SCAN+rVV10, optB88-vdW and RPBE are single points on those structures. optB88-vdW is close kin to rev-vdW-DF2, so their agreement shows little. RPBE has no dispersion, so it binds large fragments too weakly, to the slab and to each other. A star marks what is adsorbed. Energies are electronic, with no zero-point energy unless they say so. PET-MAD ran with D3 dispersion. The slab is Pt48Si48, with its lowest 48 atoms held, in a cell of 1.58 nm² by 25 Å, with a dipole correction. Its k-mesh is 2×2 shifted for structures and 2×2 shifted for energies, which are extrapolated from a Gaussian smearing of 0.2 eV. Each energy had a search for lower electronic states. rev-vdW-DF2's also tested for a magnet, and the other methods have spin only where it found one. In a bond or a structure the slab's atoms are marked (s) and the layer's (l), and z is from the slab's highest atom under the layer alone. Atoms count as bonded within 1.22 times the sum of their covalent radii plus 0.1 Å, and hollows of different stacking aren't told apart. Wavenumbers are with the slab held still, so by the reduced mass the stretch of a bond to one of its atoms is too low, by up to about half where that atom is much the lighter. The layer is held still too, so the stretch of a heavy atom's bond to one of its light atoms can be several times too low. The layer's copies are spectators, and whatever the equation names is added to them. Every structure has that same count, which stay whole on the slab but are arranged anew, and its energy is taken against the layer alone, as its own search arranged it, which needn't be the lowest way. What is added can squeeze the spectators into the rest of a small cell, which can cost more than on a wide face at this coverage. Only a metal atom that is added, bare or in a complex, may bond to spectators, and not if one of its ligands is their like. Any other bond to one counts as another species, and so as another step. Whether such a layer would form, or last at a process's temperature, isn't tested here. Each reactant and product is at its lowest found, in a cell of its own with the whole layer. But PtCl2(CO)2* was sought by landing the free molecule, so a lower form may lie behind a barrier. A path may pass through such a form, and the values still count from the given one.", "the_layer_alone_in_rev-vdW-DF2": {"copies_by_their_bonds": {"Cl to 1 Si": 8, "Cl to 1 Pt and 1 Si": 1}}, "search": "The learned potential PET-MAD began 18 scans and 40 guesses with the bonds half made, tried tops in 64 further arrangements of the spectators, and refined the lowest. DFT tried 2 of its lowest paths, and a lower one may exist. Moves between sites, of the spectators too, are taken to be faster than the step.", "known_errors": ["Against 15 barriers of small molecules on Ru, Rh, Ir and NiAl, derived from measurements (three are those of functionals that match molecular beams, one of them RPBE), the mean absolute error was 0.41 eV (46% of the mean size) in rev-vdW-DF2, 0.50 (55%) in r²SCAN+rVV10, 0.35 (39%) in optB88-vdW and 0.16 (18%) in RPBE. On average rev-vdW-DF2 put the 7 from the gas 0.56 eV (77%) too low, the 5 splittings on the surface 0.29 eV (31%) too low and the 3 recombinations 0.28 eV (22%) too high. In rev-vdW-DF2, 29 differences between them of over 0.2 eV (0.87 on average) were 58% off, and 86% had the right sign. So rev-vdW-DF2 missed our pass mark (0.2 eV and 25%, with differences under 50% off and 85% right in sign). RPBE met it. Trends between faces are barely tested. No measured case had a halogen, a precursor or a large ligand, or was on Mo or a silicide.", "In all 26 whole reactions that were checked against tabulated enthalpies (of metal halides, carbonyls and RuO₄), all four methods put the way from the gaseous precursor to the film too far uphill, by a mean 1.6 to 1.9 eV a molecule (47% to 57% of the mean size). Their spread doesn't show this error, and how it's shared among the steps is unknown.", "That check is of clean faces. Among spectators only two values were checked, water's binding among O on Ru and CO's barrier to burning among O on Rh (with 0.44 of a layer, against the measured 0.5), and the mean absolute error was 0.18 eV (20% of the mean size) in rev-vdW-DF2, 0.33 (37%) in r²SCAN+rVV10, 0.18 (21%) in optB88-vdW and 0.27 (30%) in RPBE. These are too few for a pass.", "A lower arrangement may exist. A fragment that is no step's reactant has seldom had such a start.", "Of 161 random states and tops on covered faces, a search twice as long from another seed found one lower by over 0.1 eV for 29 (18%), by 1.12 eV at most, and only a higher one for 25. It found one for 1 of the 2 that had none.", "In 14 random cases with no spin in the narrower cells, VASP's r²SCAN+rVV10 gave the saddles' heights over their two ends within 0.008 eV of this program's on average (1.0% of their mean size), and 0.04 eV at worst."], "outcome": "The top is a saddle that was converged on DFT's forces, with a negative curvature along its mode. DFT relaxations from its two sides gave the structures before and after it. Those could stop at 0.05 eV/Å, so either may be a shelf and no true minimum.", "top_above_the_reactants_eV": {"covered": {"rev-vdW-DF2": 1.19, "r²SCAN+rVV10": 1.26, "optB88-vdW": 1.14, "RPBE": 3.11, "range": "1.97 eV, 118% of their mean size (0.12 eV without RPBE)"}}, "top_above_the_free_molecule_eV": {"covered": {"rev-vdW-DF2": 0.77, "r²SCAN+rVV10": 0.75, "optB88-vdW": 0.55, "RPBE": 3.28, "range": "2.73 eV, 204% of their mean size (0.22 eV without RPBE)", "signs": "agree"}}, "entrance": {"about": "A rough estimate of what it costs to get through the layer. PET-MAD pressed the molecule through the layer onto the slab and lifted it off in several ways, and DFT relaxed only the highest point of the lowest one or two, with the height of its centre held and springs that keep its bonds from stretching far, which can raise it. A point whose layer then moved by over 0.8 Å is passed over, so the easiest way in may be lower. It lay 2.7 Å from the slab. That is no saddle, it includes any rearranging of the layer, and the factor has no entropy. In rev-vdW-DF2 it takes 0.9 eV/Å to hold it there, so it's on a steep slope, and the top lies elsewhere. The layer moved by up to 0.3 Å in that relaxation, so a point further in may lie higher.", "above_the_free_molecule_eV": {"rev-vdW-DF2": 0.72, "r²SCAN+rVV10": 0.53, "optB88-vdW": 0.65, "RPBE": 2.6, "range": "2.07 eV, 184% of their mean size (0.19 eV without RPBE)", "signs": "agree"}, "°C": [200, 300, 400], "log10_Boltzmann_factor": {"rev-vdW-DF2": [-7.7, -6.3, -5.4], "r²SCAN+rVV10": [-5.6, -4.6, -4.0], "optB88-vdW": [-6.9, -5.7, -4.8], "RPBE": [-27.7, -22.9, -19.5], "range": [22.1, 18.3, 15.5], "range_without_RPBE": [2.1, 1.7, 1.4]}}, "rates": {"about": "By transition-state theory, at kT/h over the highest in free energy of the top and the two sides, with no tunnelling, diffusion or count of equivalent paths. Where two fragments meet, a constant is per site, and is to be multiplied by both coverages. The adsorbate's atoms vibrate harmonically on a rigid slab, with imaginary modes and those under 50 cm⁻¹ raised to that, which understates the entropy of what is loosely bound. They leave out the layer's own vibrations and the entropy of its arrangements. The products apart have no energy here, so no rise to them is counted.", "°C": [200, 300, 400], "forward": {"rev-vdW-DF2_zero_point_change_to_the_top_eV": -0.05, "rev-vdW-DF2_prefactor_over_the_top_at_300_°C_per_s": "2.4e+11", "log10_rate_constant_per_s": {"rev-vdW-DF2": [-0.9, 1.3, 2.8], "r²SCAN+rVV10": [-1.6, 0.7, 2.3], "optB88-vdW": [-0.3, 1.8, 3.2], "RPBE": [-21.3, -15.5, -11.5], "range": [21.0, 17.3, 14.7], "range_without_RPBE": [1.3, 1.1, 0.9]}}, "from_the_gas": {"about": "Of an ideal gas that is trapped at every collision, and then either leaves or takes this step, on 15 sites a nm². It assumes a free way to where the path begins, which may be a ready hole in the layer, so the real chance may be orders of magnitude lower, as by the entrance's factor.", "collisions_per_site_and_s_at_10_Pa": [4500.0, 4100.0, 3800.0], "log10_chance_per_collision_if_the_way_in_is_free": {"rev-vdW-DF2": [-13.9, -12.3, -11.2], "r²SCAN+rVV10": [-13.7, -12.2, -11.0], "optB88-vdW": [-11.6, -10.4, -9.6], "RPBE": [-40.7, -34.4, -30.0], "range": [29.1, 24.0, 20.4], "range_without_RPBE": [2.3, 1.9, 1.6]}}}, "in_rev-vdW-DF2": {"apart": {"PtCl2(CO)2*": "it lies clear of the slab"}, "along_the_path": {"before": {"eV_against_the_top_on_the_structures_mesh": -0.39, "parting_Pt1–C2_Å": 2.08, "bonded": "Pt to 1 Pt and 1 Si; C to 1 Si; Cl to 1 Pt (×2)"}, "top": {"eV_against_the_top_on_the_structures_mesh": 0.0, "parting_Pt1–C2_Å": 2.81, "bonded": "Pt to 1 Pt and 2 Si; C to 1 Si; Cl to 1 Pt (×2)"}, "after": {"eV_against_the_top_on_the_structures_mesh": -0.02, "parting_Pt1–C2_Å": 3.01, "bonded": "Pt to 1 Pt and 2 Si; C to 1 Si; Cl to 1 Pt (×2)"}}, "at_the_top": {"bonds_to_the_slab_Å": {"Pt1–Si(s)": [2.38, 2.64], "Pt1–Pt(s)": [2.67], "C2–Si(s)": [1.87], "Cl6–Pt(s)": [2.6], "Cl7–Pt(s)": [2.49]}, "own_bonds_Å": {"C2–O3": 1.15, "Pt1–C4": 1.9, "C4–O5": 1.14, "Pt1–Cl6": 2.61, "Pt1–Cl7": 2.66}, "bader_charge_e": -1.4, "bader_charges_e": {"Pt1": -0.13, "C2": 0.63, "O3": -1.04, "C4": 1.08, "O5": -1.07, "Cl6": -0.44, "Cl7": -0.43}, "work_function_eV": {"the_layer_alone": 5.52, "with_it": 5.46}, "wavenumbers_cm-1": "30 57 69 74 104 106 111 125 128 157 166 185 223 283 318 382 410 420 442 1973 2074", "to_the_nearest_spectators_Å": ["C2–Cl(l) 3.15", "Cl7–Cl(l) 3.27", "Cl7–Cl(l) 3.32"]}}, "notes": ["PtCl2(CO)2* is bound differently on the clean face (Pt to 1 Pt and 1 Si; C to 1 Si; Cl to 1 Pt (×2)), so the two faces' values are of unlike states.", "The clean face's top is no saddle.", "Where a top lies below the reactants or the products, the barrier is only the rise to the higher of those.", "In RPBE the reactant lies above the free molecule at this structure, so barriers and rates from that state mean little there."], "doubts": ["Some of these results are doubtful; see the notes after them."], "notes_on_the_results": {"doubts": ["PtCl2(CO)2* on the clean face has a pose 0.34 eV lower in rev-vdW-DF2 that counts as broken, though its Pt–Cl distance is only 2.81 Å, so its energy depends on where a bond is taken to end.", "In rev-vdW-DF2 4 of 5 starts of PtCl2(CO)2* on the clean face didn't stay as they were. The lowest of those became Pt(CO)2* + 2 Cl*, 2.18 eV below the given state, which may be short-lived.", "On PET-MAD 97 of 112 starts of PtCl2(CO)2* on the clean face broke up, so it may split as it lands. Its state is only the lowest that stayed whole.", "On a rigid slab the saddle has no imaginary mode, so its lowest one is left out of the rates.", "The top, with the layer, moves an atom of the slab by about 0.78 Å, so it doesn't simply lie on the face as that was cut."]}, "run_times": ["a search for a fragment's layers with the learned potential PET-MAD (120 atoms): 2,849 s on 16 vCPUs (AMD EPYC).", "anneals by molecular dynamics, and relaxations with a learned potential, and not DFT (105 atoms): 107 s on one shared H100.", "relaxations with a learned potential, and not DFT (105 atoms): 1 s on one shared H100.", "rev-vdW-DF2 relaxation of a slab in our DFT code, 3 runs (105 atoms): 108 to 190 s each on 16 vCPUs (AMD EPYC, Intel Xeon).", "rev-vdW-DF2 single point on a slab in our DFT code, with a search for lower electronic states, 3 runs (105 to 112 atoms): 41 to 600 s each on 16 vCPUs (AMD EPYC, Intel Xeon).", "a search for a fragment's poses with the learned potential PET-MAD (103 atoms): 3,797 s on 16 vCPUs (Intel Xeon).", "a search for a step's saddles with the learned potential PET-MAD, 2 runs (103 to 112 atoms): 1,959 to 3,476 s each on 16 vCPUs (AMD EPYC, Intel Xeon).", "a search for a fragment's poses among spectators with the learned potential PET-MAD (112 atoms): 1,944 s on 16 vCPUs (AMD EPYC).", "rev-vdW-DF2 search for a saddle and its ends in our DFT code, with the learned potential PET-MAD choosing the steps (112 atoms): 756 s on 16 vCPUs (AMD EPYC).", "r²SCAN+rVV10 single point on a slab in our DFT code, with a search for lower electronic states, 2 runs (105 to 112 atoms): 196 to 211 s each on 16 vCPUs (AMD EPYC).", "optB88-vdW single point on a slab in our DFT code, with a search for lower electronic states, 2 runs (105 to 112 atoms): 55 to 107 s each on 16 vCPUs (AMD EPYC, Intel Xeon).", "RPBE single point on a slab in our DFT code, with a search for lower electronic states, 2 runs (105 to 112 atoms): 38 to 58 s each on 16 vCPUs (AMD EPYC).", "rev-vdW-DF2 force constants of an adsorbate by finite differences in our DFT code, 2 runs (112 atoms): 406 to 3,060 s each on 16 vCPUs (AMD EPYC, Intel Xeon)."]}